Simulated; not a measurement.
{"formula": "TaNbNi2B2", "space_group": "Amm2", "property": "orbital make-up of the electronic states", "method": {"name": "r²SCAN, with Löwdin's projections of the states", "program": "our DFT code", "known_error": "In our tests on 61 crystals, our DFT code and VASP agreed within 0.05 eV on a centre and 1 point on a share nine times in ten, but another choice of orbitals often changes a share by 10 to 60% of itself, and typically moves a centre by 0.1 eV, or by 0.3 for an early metal's d and 0.7 for a metal's p."}, "notes": ["Our DFT code projects the states on free atoms' orbitals, made orthogonal by Löwdin's method, and our own script averages over energy, so counts and shares are approximate.", "A shell's centre is the mean energy of the middle 80% of its filled states, over all its element's atoms, and its marks are the means around their 10% and 90% points. Its count includes its share of the bonds, so a formally empty shell has one too.", "Energies are from the Fermi level, and states are counted down to −12 eV, or −17 for Ta 5d, Nb 4d and B 2p. A shell may have gaps between its marks, so its centre is a mean and needn't be a level. Weight in a distant band can pull a mark far out, and the centre too.", "Densities of states are of both spins, and are converged to about 5%, except beside narrow peaks and in dips. Those at the Fermi level are averaged over about 0.1 eV, so beside a steep edge they take in its tail.", "The rest of the states lies in shells that aren't named, such as most elements' outer s, or in no orbital, as between the atoms. Most metals' empty p shells aren't projected on, so their neighbours' counts and shares take in part of that weight.", "These states are calculated without spin–orbit coupling, which would split Ta 5d."], "structure": {"cell": {"a": 3.059, "b": 3.271, "c": 13.231}, "sites": [["Ta", "2a", 0, 0, 0], ["Nb", "2b", 0.5, 0, 0.1978], ["Ni", "2a", 0, 0, 0.8041], ["Ni", "2b", 0.5, 0, 0.3952], ["B", "2a", 0, 0, 0.6337], ["B", "2b", 0.5, 0, 0.5636]], "relaxed_in": "r²SCAN", "starting_structure": "a calculated one from the Open Quantum Materials Database"}, "values": {"filled_shells": {"Ta 5d": {"electrons_per_atom": 4.0, "centre_eV": -3.52, "lower_mark_eV": -7.4, "upper_mark_eV": -0.9}, "Nb 4d": {"electrons_per_atom": 4.2, "centre_eV": -3.36, "lower_mark_eV": -7.1, "upper_mark_eV": -0.8}, "Ni 3d": {"electrons_per_atom": 8.8, "centre_eV": -2.03, "lower_mark_eV": -3.6, "upper_mark_eV": -0.7}, "B 2p": {"electrons_per_atom": 2.6, "centre_eV": -4.86, "lower_mark_eV": -9.0, "upper_mark_eV": -1.8}}, "states_at_the_fermi_level_per_eV_per_atom": 0.37, "mean_states_per_eV_per_atom_in_ranges_from_the_fermi_level": {"−1.5 to 0 eV": 0.96, "−0.3 to 0 eV": 0.42, "0 to 0.3 eV": 0.27, "0 to 1.5 eV": 0.38}, "shares_at_the_fermi_level_percent": {"Ni 3d": 43, "Nb 4d": 25, "Ta 5d": 19, "B 2p": 5, "the rest": 7}, "states_at_the_fermi_level_per_eV_per_atom_of_its_element": {"Ta 5d": 0.43, "Nb 4d": 0.55, "Ni 3d": 0.48, "B 2p": 0.057}}, "ground_state": {"method": "r²SCAN", "program": "our DFT code", "energy_above_hull_meV_per_atom": 29, "magnetic_order": "none"}, "notes_on_the_results": {"notes": ["Within 1.5 eV of the Fermi level the density of states, per eV and atom and averaged over about 0.1 eV, is highest (1.49) at −0.95 eV. It stays above half of that from −1.58 to −0.58 eV, which reaches beyond those 1.5 eV. Within 1.5 eV of the Fermi level it is lowest (0.24) at +0.20 eV."]}, "run_times": {"this_property": ["Our DFT code, r²SCAN single point with density of states (6 atoms, 1,452 k-points, 21×21×21 k-mesh for the density of states): 37 s on 16 vCPUs (AMD EPYC)."]}}